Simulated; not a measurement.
{"formula": "BeSO4", "space_group": "I-4", "property": "relaxed structure and ground state", "method": {"name": "rVV10", "program": "VASP 6.6.1", "in_general": "The crystal is relaxed with density functional theory in VASP, a plane-wave PAW code, using rVV10, a nonlocal van der Waals functional, with spin. DFT starts from a learned potential's guess (PET-MAD or PET-OMat) where that lies near the starting structure, and from the starting structure too where the guess goes far. A few collinear magnetic orders are tried wherever a moment survives, and the relaxation keeps the starting symmetry unless such an order lowers it. All this is at 0 K, for perfectly ordered crystals, without zero-point energy, spin–orbit coupling or a Hubbard U. VASP gives the energies, forces and stresses, and our own optimiser moves the atoms and the cell, with the stress corrected for the finite cutoff."}, "structure": {"cell": {"a": 4.476, "c": 6.973}, "sites": [["Be", "2a", 0, 0, 0], ["S", "2c", 0, 0.5, 0.25], ["O", "8g", 0.147, 0.2663, 0.1297]], "relaxed_in": "rVV10", "starting_structure": "a measured one from the Crystallography Open Database", "before_relaxation": {"space_group": "I-4", "cell": {"a": 4.49, "c": 6.9}, "sites": [["Be", "2a", 0, 0, 0], ["S", "2c", 0, 0.5, 0.25], ["O", "8g", 0.128, 0.266, 0.12]]}}, "values": {"volume_Å3_per_atom": 11.64, "density_g_per_cm3": 2.5, "formation_energy_eV_per_atom": -1.88, "band_gap_eV": 6.59, "least_direct_gap_eV": 6.88, "magnetic_order": "none"}, "measured": ["Measured at an unlisted temperature: a = 4.490 Å and c = 6.900 Å (Tschermaks Mineralogische und Petrographische Mitteilungen 5, 227, 1955; COD 1528540). The relaxed volume is 0.4% larger. In the measured cell, the relaxed fractional coordinates put every atom within 0.11 Å of its measured place. One Be atom's 4 nearest O in the measured crystal lie at a mean of 1.56 Å, and in the relaxed one the same atoms lie at a mean of 1.63 Å. Either the calculation or the measurement may be at fault, since published coordinates are often much less sure than the cell."], "notes_on_the_results": {"notes": ["Relaxed BeSO₄: space group I-4, 6 atoms in the primitive cell, 11.64 Å³ per atom, 2.50 g/cm³", "Neighbours: Be has 4 O at 1.63 Å [BeO₄ tetrahedron]. S has 4 O at 1.49 Å. O has 1 S at 1.49 Å and 1 Be at 1.63 Å.", "Formation energy: −1.880 eV per atom, from hcp Be (space group P6_3/mmc), orthorhombic S₈ (space group Fddd) and O₂ molecules.", "Magnetism: no moments survive from a start with parallel spins.", "Band gap (rVV10): 6.59 eV, indirect, from the zone-boundary point k = (0.5, 0, 0.5) to Γ. The least direct gap is 6.88 eV, at Γ. Here k is in the reciprocal axes of the conventional cell."]}, "run_times": {"this_calculation": ["VASP, rVV10 single point, 2 runs (6 atoms): 21 s (4×4×4 k-mesh, spin-polarised, light settings) and 42 s (300 k-points) on 16 vCPUs (AMD EPYC).", "The learned potential PET-OMat, finite-difference Hessian to precondition DFT's relaxation (6 atoms): 9 s on 4 vCPUs (AMD EPYC).", "VASP, rVV10 relaxation (6 atoms, 4×4×4 k-mesh, 3 steps): 40 s on 16 vCPUs (AMD EPYC).", "VASP, rVV10 single point with band energies (6 atoms, 5×5×5 k-mesh, bands at 169 k-points): 47 s on 16 vCPUs (AMD EPYC).", "Together these used 41 vCPU-minutes."]}}